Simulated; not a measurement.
{"property": "core-level binding energies and their shifts (XPS)", "surface": "hydroxylated monoclinic ZrO₂(-111), with 4.5 bridging OH per nm²", "species": "SiCl4 (silicon tetrachloride), adsorbed whole. 2 of its Cl are each bonded to 1 Zr of the surface; its Si is bonded to 2 O of the surface. It accepts 2 hydrogen bonds. Within the slab 1 Zr–O bond opened.", "structure_from": "r²SCAN+rVV10 in our DFT code relaxed it, after a search with a learned potential. It's the lowest structure found in which the adsorbate stays whole, and its reactions, which may lead lower, weren't searched for. In that functional it lies at -2.27 eV from the clean slab and the free adsorbate.", "series": ["Core levels after adsorption of the chlorosilanes on hydroxylated monoclinic ZrO₂(-111), with 4.5 bridging OH per nm², changing the number of Cl", "Core levels after adsorption of the methylchlorosilanes on hydroxylated monoclinic ZrO₂(-111), with 4.5 bridging OH per nm², changing the number of Cl", "Core levels after adsorption of the compounds SiX4 on hydroxylated monoclinic ZrO₂(-111), with 4.5 bridging OH per nm², changing the ligands", "Core levels after adsorption of the compounds MCl4 on hydroxylated monoclinic ZrO₂(-111), with 4.5 bridging OH per nm², changing the central atom M", "Core levels after adsorption of SiCl4 on hydroxylated crystalline oxides, changing the oxide", "Core levels after adsorption of SiCl4 on monoclinic ZrO₂(-111), changing how the surface is ended"], "slab": "The slab was cut from the bulk crystal, with 3 trilayers, of which the lowest is held. Water was split on it, at places that were sought with the learned potential PET-MAD and ranked in r²SCAN+rVV10. Its back has the same ending, which is held too. Here its cell has 12 H, 78 O, 36 Zr, Si and 4 Cl in all, on 1.33 nm², which makes 0.75 of the added species per nm². Every OH bridges two Zr, whereas half of those on the like face of HfO₂ are terminal, so the two differ in their sites as well as their cation.", "definition": "A binding energy is the energy that takes one electron out of that atom's core shell, with the other electrons relaxed and the nuclei held, as in the main line of an X-ray photoelectron spectrum (XPS). It counts from the clean face's vacuum level, with the substrate's own lines held where they are on the clean face, as spectra are aligned in practice. A measured spectrum counts from the sample's Fermi level, and so lies several eV lower, so it's the distances between the lines here, the substrate's included, that compare with one. A shift is this line less the other, so that a positive one is a higher binding energy. Its initial-state part is the change in the depth of the shell's Kohn–Sham level without a hole, and its final-state part is the rest, which is negative where the hole is better screened. Satellites, multiplets and vibrations are left out.", "method": "Plane-wave PAW DFT in VASP 6.6.1, in r²SCAN, HSE06 and PBEsol, all on that one structure, with a cutoff of 450 eV, real-space projectors, Gaussian smearing of 0.05 eV, the Γ point, and the Coulomb kernel cut off across the vacuum. The PAW files are H, O, Zr_sv, Si_GW and Cl_GW. Each energy is the difference of two self-consistent total energies, with and without the hole (ΔSCF). The hole is spherical and has no spin, and the rest of the core is frozen. The runs have no spin. The electron leaves the slab. Our own classical correction turns the thin slab, with a hole in every cell, into a thick solid with one hole. It treats the hole as a charge in a layered dielectric (after Komsa and Pasquarello, Phys. Rev. Lett. 110, 095505, 2013), whose permittivity is the slab's own answer to a field in r²SCAN. With a hole the bands' fillings are held, with few or no empty bands, so VASP's warnings of too few bands and of their order are expected. The energy is minimised until a step gains under 3 meV, or for at most 16 steps (twice, if those still gain over 30), in PBEsol from the ground state's orbitals, and then in each other functional from the last one's. That aims at the state which grows out of the ground state, though where the hole pulls an empty level down, electrons can drift into it. Charges are Bader's, from critic2, and count the hole's own. They're only a rough guide to a shift, since a hole makes its atom's basin swell, and the border between two atoms of one element moves easily. So a species' gain of Bader electrons overstates what the hole draws from the slab, most of all where its atom is bonded to the surface. A bond here is a distance within about 0.4 Å of the sum of two covalent radii.", "scale": "The calculation gives only differences, so each functional is made to match one measured line of each element, which no shift depends on: Si 2p3/2 at 107.1 eV in SiH4 gas (our estimate from the 107.3 eV that Ozaki et al., 2016 give for Si 2p, which we take for the doublet's centre); Cl 2p3/2 at 207.39 eV in HCl gas (as given by Beach, 1985); Zr 3d5/2 at 178.8 eV from the Fermi level in zirconium (as given by the X-Ray Data Booklet), with HSE06 made to match r²SCAN on ZrCl4 gas instead; O 1s at 539.9 eV in H2O gas (as given by Ozaki et al., 2016). ", "known_errors": "Our lab check was on OH, water and small molecules on oxides, half of them on TiO₂. r²SCAN missed 14 measured shifts between two lines of one element in one sample by 0.30 eV on average, or 11% of their mean size (HSE06 by 0.31 eV and PBEsol by 0.29 eV), and by 1.1 at most, and had the right sign in 14 of the 14 of 0.2 eV or more. It missed 4 distances between lines of unlike elements by 0.34 eV on average, or 0.16% (HSE06 by 0.26 eV and PBEsol by 0.53 eV), and by 0.5 at most. That met our own marks. It had no case like this one, with such a species on this sort of substrate, so these values' errors may be larger. A transition metal's own line in a compound is less sure: r²SCAN missed 6 measured shifts of Ti, Cr, Fe and Co between gases by 0.45 eV on average, or 18% (HSE06 by 0.30 eV). The scale of Zr is set in a metallic crystal, and carries over to other materials less well. On such scales r²SCAN's binding energies of gases were off from measurements by -0.1 to +0.1 eV for Sn, -1.2 to -0.3 eV for Ti, -1.1 to -0.3 eV for Cr, +0.3 to +0.4 eV for Fe and +0.2 to +0.9 eV for Co (at most 0.3%), and no other element was tested. A distance between such a line and another element's has that error too, and shifts between like compounds should be surer. On the molecules by which we chose the PAW files, r²SCAN's shifts differed on average from those of all-electron PySCF, whose whole core relaxes, by 0.18 eV for Si (7%; 6 molecules; 0.11 eV in the final-state part alone), 0.09 eV for Cl (3%; 7 molecules; 0.03 eV in the final-state part alone), 0.05 eV for Zr (2%; 4 molecules; 0.05 eV in the final-state part alone) and 0.03 eV for O (2%; 8 molecules; 0.05 eV in the final-state part alone). In tests on a few insulators and semiconductors, a line moved by 0.03 eV on average and 0.16 at most with the holes twice as far apart, at the same coverage (21 holes, in PBEsol); by 0.03 eV on average and 0.10 at most with a thicker slab (9 holes, in PBEsol); by 0.01 eV on average and 0.08 at most with a finer k-mesh (15 holes, in PBEsol); by 0.03 eV on average and 0.13 at most with a cutoff of 600 eV and exact projectors (9 holes, in r²SCAN). Between our thin slabs of one compound, the distance of the substrate's own lines from each other varies by up to about 0.4 eV (0.7 in SrTiO₃). No shift of a surface species from a free molecule was checked against measurements, and such a one also has the error of the face's vacuum level. The lines are for this coverage, and include the field of the species in the other cells. In three PBEsol tests outside metals, a quarter of the coverage moved a line by 0.14 to 0.37 eV, or 14 to 27% of the species' change to the vacuum level. A line also depends on its structure: bonds 0.02 Å shorter moved one molecule's Hf 4f by 0.22 eV.", "doubts_on_the_structure": ["It counts as whole, but has 1 Si–Cl bond stretched by over 18%, and so has gone part of the way to a reaction."], "substrate": {"about": "Its own lines are of a hole on one atom near the clean slab's middle, which is only 5 Å under its outermost atoms, moved by their initial-state shifts to the mean of that element's atoms there.", "binding_energy_eV": {"Zr 3d5/2": {"r²SCAN": 186.1, "HSE06": 186.12, "PBEsol": 185.78}, "O 1s": {"r²SCAN": 534.66, "HSE06": 534.63, "PBEsol": 534.83}}, "standard_deviation_of_those_atoms'_levels_in_r²SCAN_eV": {"Zr": 0.05, "O": 0.22}, "electronic_permittivity_in_the_slab's_middle_in_r²SCAN": 4.9, "change_of_the_vacuum_level_from_the_clean_face's_in_r²SCAN_eV": 1.02}, "lines": [{"line": "Si 2p3/2", "atom": "Si1", "which_is": "Si in SiCl4, bonded to 4 Cl, and to 2 O of the surface", "atoms_like_it_with_itself": 1, "bond_lengths_ang": {"Cl": [2.15, 2.19, 2.22, 2.47], "surface O": [1.74, 1.75]}, "height_over_the_clean_face's_outermost_heavy_atom_ang": 1.1, "binding_energy_eV": {"r²SCAN": 107.76, "HSE06": 107.88, "PBEsol": 107.53}, "shifts": [{"from": "free SiCl4's Si bonded to 4 Cl", "eV": {"r²SCAN": -2.44, "HSE06": -2.39, "PBEsol": -2.45}, "initial-state_part_in_r²SCAN_eV": -1.02, "final-state_part_in_r²SCAN_eV": -1.42}], "in_r²SCAN": {"bader_charge_without_and_with_the_hole_e": [2.98, 2.48], "species'_gain_of_bader_electrons_with_the_hole": 0.43, "correction_for_the_hole's_images_already_included_eV": 2.61}}, {"line": "Cl 2p3/2", "atom": "Cl2", "which_is": "Cl in SiCl4, bonded to Si, and to Zr of the surface", "atoms_like_it_with_itself": 2, "bond_lengths_ang": {"Si": [2.47], "surface Zr": [2.67]}, "height_over_the_clean_face's_outermost_heavy_atom_ang": 0.7, "binding_energy_eV": {"r²SCAN": 203.27, "HSE06": 203.28, "PBEsol": 203.31}, "shifts": [{"from": "free SiCl4's Cl bonded to Si", "eV": {"r²SCAN": -3.44, "HSE06": -3.44, "PBEsol": -3.39}, "initial-state_part_in_r²SCAN_eV": -1.67, "final-state_part_in_r²SCAN_eV": -1.77}], "in_r²SCAN": {"bader_charge_without_and_with_the_hole_e": [-0.73, -0.02], "species'_gain_of_bader_electrons_with_the_hole": 0.21, "range_of_the_like_atoms'_initial-state_shifts_from_this_one_eV": [0.0, 0.15], "correction_for_the_hole's_images_already_included_eV": 2.53}}, {"line": "Cl 2p3/2", "atom": "Cl3", "which_is": "Cl in SiCl4, bonded to Si", "atoms_like_it_with_itself": 1, "bond_lengths_ang": {"Si": [2.15]}, "height_over_the_clean_face's_outermost_heavy_atom_ang": 3.2, "binding_energy_eV": {"r²SCAN": 203.24, "HSE06": 203.25, "PBEsol": 203.3}, "shifts": [{"from": "free SiCl4's Cl bonded to Si", "eV": {"r²SCAN": -3.48, "HSE06": -3.47, "PBEsol": -3.39}, "initial-state_part_in_r²SCAN_eV": -2.2, "final-state_part_in_r²SCAN_eV": -1.28}], "in_r²SCAN": {"bader_charge_without_and_with_the_hole_e": [-0.74, 0.02], "species'_gain_of_bader_electrons_with_the_hole": 0.18, "correction_for_the_hole's_images_already_included_eV": 2.85}}, {"line": "Cl 2p3/2", "atom": "Cl4", "which_is": "Cl in SiCl4, bonded to Si", "atoms_like_it_with_itself": 1, "bond_lengths_ang": {"Si": [2.19]}, "hydrogen_bonds": ["accepted from O, 2.05 Å from the H"], "height_over_the_clean_face's_outermost_heavy_atom_ang": 1.4, "binding_energy_eV": {"r²SCAN": 203.32, "HSE06": 203.3, "PBEsol": 203.36}, "shifts": [{"from": "free SiCl4's Cl bonded to Si", "eV": {"r²SCAN": -3.4, "HSE06": -3.42, "PBEsol": -3.34}, "initial-state_part_in_r²SCAN_eV": -1.85, "final-state_part_in_r²SCAN_eV": -1.55}], "in_r²SCAN": {"bader_charge_without_and_with_the_hole_e": [-0.74, -0.01], "species'_gain_of_bader_electrons_with_the_hole": 0.18, "correction_for_the_hole's_images_already_included_eV": 2.63}}, {"line": "Zr 3d5/2", "atom": "Zr5", "which_is": "surface Zr bonded to 6 O, and to Cl of the species", "atoms_like_it_with_itself": 2, "bond_lengths_ang": {"O": [2.0, 2.11, 2.13, 2.18, 2.22, 2.28], "species Cl": [2.67]}, "height_over_the_clean_face's_outermost_heavy_atom_ang": -1.7, "binding_energy_eV": {"r²SCAN": 186.29, "HSE06": 186.32, "PBEsol": 185.95}, "shifts": [{"from": "the substrate's own line", "eV": {"r²SCAN": 0.18, "HSE06": 0.2, "PBEsol": 0.16}, "initial-state_part_in_r²SCAN_eV": 0.15, "final-state_part_in_r²SCAN_eV": 0.03}], "in_r²SCAN": {"bader_charge_without_and_with_the_hole_e": [2.62, 2.66], "range_of_the_like_atoms'_initial-state_shifts_from_this_one_eV": [0.0, 0.06], "correction_for_the_hole's_images_already_included_eV": 2.3}}, {"line": "O 1s", "atom": "O6", "which_is": "surface O bonded to 3 Zr, and to Si of the species", "atoms_like_it_with_itself": 1, "bond_lengths_ang": {"Zr": [2.28, 2.35, 2.5], "species Si": [1.74]}, "height_over_the_clean_face's_outermost_heavy_atom_ang": -0.7, "binding_energy_eV": {"r²SCAN": 535.49, "HSE06": 535.51, "PBEsol": 535.59}, "shifts": [{"from": "the substrate's own line", "eV": {"r²SCAN": 0.83, "HSE06": 0.88, "PBEsol": 0.76}, "initial-state_part_in_r²SCAN_eV": 0.49, "final-state_part_in_r²SCAN_eV": 0.34}], "in_r²SCAN": {"bader_charge_without_and_with_the_hole_e": [-1.5, -0.91], "correction_for_the_hole's_images_already_included_eV": 2.42}}, {"line": "O 1s", "atom": "O7", "which_is": "surface O bonded to H and Zr, and to Si of the species", "atoms_like_it_with_itself": 1, "bond_lengths_ang": {"H": [0.96], "Zr": [2.21], "species Si": [1.75]}, "height_over_the_clean_face's_outermost_heavy_atom_ang": 0.9, "binding_energy_eV": {"r²SCAN": 537.26, "HSE06": 537.27, "PBEsol": 537.27}, "shifts": [{"from": "the substrate's own line", "eV": {"r²SCAN": 2.6, "HSE06": 2.64, "PBEsol": 2.44}, "initial-state_part_in_r²SCAN_eV": 1.2, "final-state_part_in_r²SCAN_eV": 1.4}], "in_r²SCAN": {"bader_charge_without_and_with_the_hole_e": [-1.42, -0.93], "correction_for_the_hole's_images_already_included_eV": 2.58}}], "agreement_of_the_functionals": {"shifts_whose_sign_they_agree_on": 7, "shifts_whose_sign_they_disagree_on": 0, "their_mean_span": "0.09 eV, or 4% of the shifts' mean size"}, "clean_face's_top_atoms'_binding_energies_in_r²SCAN_eV": ["O bonded to H and 2 Zr, 0.0 Å deep: 535.68", "O bonded to H and 2 Zr, 0.3 Å deep: 536.22", "Zr bonded to 7 O, 1.2 Å deep: 186.55", "O bonded to 3 Zr, 1.2 Å deep: 534.07", "Zr bonded to 6 O, 1.7 Å deep: 185.88", "O bonded to 4 Zr, 2.6 Å deep: 534.58", "Zr bonded to 7 O, 2.0 Å deep: 186.24", "O bonded to 3 Zr, 1.8 Å deep: 534.34", "O bonded to 3 Zr, 2.8 Å deep: 534.17"], "structure": {"about": "In Å, with z along the outward normal. The atoms with lines are numbered, and the rest of the species and the slab's nearest atoms follow.", "cell_ang": [[11.97, 0.0, 0.0], [-4.981, 11.115, 0.0], [0.0, 0.0, 24.0]], "atoms": ["Si1 0.00 0.00 0.00", "Cl2 -1.97 1.44 -0.40", "Cl3 -0.07 0.42 2.10", "Cl4 -1.44 -1.62 0.27", "Zr5 -1.91 0.30 -2.81", "O6 0.04 -0.15 -1.74", "O7 0.90 1.48 -0.21", "Cl 1.67 -1.46 0.14", "H 0.83 2.08 0.55", "O -3.77 -0.29 -2.39", "H -3.02 -2.36 -0.82", "O -1.35 -1.65 -3.38", "O -3.01 2.11 -3.08", "O -0.53 1.82 -3.56", "Zr 1.28 1.93 -2.34", "O -2.23 0.20 -5.00", "H 2.92 0.49 -0.63", "Zr 0.72 -2.23 -2.61", "O 3.03 0.89 -1.50", "H -2.88 3.93 -0.62", "H 4.25 -1.66 -0.63", "O 0.13 3.72 -1.99", "O -3.56 -2.92 -1.41", "O 2.66 -1.58 -2.91", "O -0.57 -3.74 -2.04", "O 2.21 1.04 -3.92", "Zr -4.98 1.50 -2.78", "O -2.84 4.51 -1.39", "O 2.63 3.47 -2.34", "Zr -1.09 -1.63 -5.51", "Zr -1.69 3.71 -3.05", "O 4.73 -2.34 -1.12"]}, "run_times": ["the ground state of a slab in VASP, in PBEsol and then r²SCAN and then HSE06, with its answer to a field (131 atoms): 3,560 s on 16 vCPUs (AMD EPYC).", "a core hole of a slab in VASP, in PBEsol and then r²SCAN and then HSE06, 7 runs (131 atoms): 1,865 to 2,968 s each on 16 vCPUs (AMD EPYC, Intel Xeon)."]}